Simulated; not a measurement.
{"formula": "TlSrF5", "space_group": "C2/c", "property": "orbital make-up of the electronic states", "method": {"name": "r²SCAN, with Löwdin's projections of the states", "program": "our DFT code", "known_error": "In our tests on 61 crystals, our DFT code and VASP agreed within 0.05 eV on a centre and 1 point on a share nine times in ten, but another choice of orbitals often changes a share by 10 to 60% of itself, and typically moves a centre by 0.1 eV, or by 0.3 for an early metal's d and 0.7 for a metal's p."}, "notes": ["Our DFT code projects the states on free atoms' orbitals, made orthogonal by Löwdin's method, and our own script averages over energy, so counts and shares are approximate.", "A shell's centre is the mean energy of the middle 80% of its filled states, over all its element's atoms, and its marks are the means around their 10% and 90% points. Its count includes its share of the bonds, so a formally empty shell has one too.", "What a shell has below the lowest energy that is counted, as in the 2s bands of N, O and F, is left out, so its count can be short.", "Energies are from the valence-band top, and states are counted down to −12 eV, or −17 for Tl 6s. A shell may have gaps between its marks, so its centre is a mean and needn't be a level. Weight in a distant band can pull a mark far out, and the centre too.", "The shares of the highest filled and the lowest empty state are means over any states that are degenerate with them. Those within 0.3 eV can differ, since a flatter band nearby can outweigh that state.", "The rest of the states lies in shells that aren't named, such as most elements' outer s, or in no orbital, as between the atoms. Most metals' empty p shells aren't projected on, so their neighbours' counts and shares take in part of that weight.", "The empty d shell of Sr is projected on for the shares, and not for the counts.", "The d shell of Sr is wide enough to take in part of the neighbours' states, so its weight in the filled states can be too high.", "These states are calculated without spin–orbit coupling, which would split Tl 6p.", "The remaining notes are on the crystal's structure and ground state.", "The gap of a halide in r²SCAN is typically 25 to 35% too narrow, by our tests."], "caution": "The crystal's structure or ground state is in some doubt; see the notes after the results.", "values": {"filled_shells": {"Tl 6s": {"electrons_per_atom": 0.6, "centre_eV": -4.54, "lower_mark_eV": -4.9, "upper_mark_eV": -3.5}, "Tl 6p": {"electrons_per_atom": 0.5, "centre_eV": -2.27, "lower_mark_eV": -3.2, "upper_mark_eV": -1.3}, "F 2p": {"electrons_per_atom": 5.7, "centre_eV": -1.32, "lower_mark_eV": -3.1, "upper_mark_eV": -0.5}}, "shares_within_0.3_eV_of_the_valence_band_top_percent": {"F 2p": 87, "Sr 4d": 1, "the rest": 12}, "shares_within_0.3_eV_of_the_conduction_band_bottom_percent": {"Tl 6s": 48, "F 2p": 25, "Tl 6p": 1, "the rest": 26}, "shares_of_the_highest_filled_state_percent": {"F 2p": 88, "the rest": 12}, "shares_of_the_lowest_empty_state_percent": {"Tl 6s": 46, "F 2p": 23, "the rest": 31}}, "structure": {"cell": {"a": 9.857, "b": 7.09, "c": 8.39, "beta": 115.16}, "sites": [["Tl", "4a", 0, 0, 0], ["Sr", "4e", 0, 0.4597, 0.25], ["F", "4e", 0, 0.1041, 0.25], ["F", "8f", 0.0075, 0.3059, 0.9707], ["F", "8f", 0.2343, 0.0166, 0.6206]], "relaxed_in": "r²SCAN", "starting_structure": "a calculated one from the Alexandria database"}, "ground_state": {"method": "r²SCAN", "program": "our DFT code", "energy_above_hull_meV_per_atom": 79, "magnetic_order": "none"}, "notes_on_the_results": {"notes": ["The remaining notes are on the crystal's structure and ground state.", "The crystal lies 79 meV per atom above another structure of this formula, one built by analogy with a form of BaYF₅, in space group C2/c too but with its atoms arranged differently."]}, "run_times": {"this_property": ["Our DFT code, r²SCAN single point with density of states, 2 runs (14 atoms, 100 k-points, 800-point k-mesh for the density of states): 40 to 45 s each on 16 vCPUs (Intel Xeon).", "Of these, the runs added for the analysis of the shells (methods run: r²SCAN) used 11 vCPU-minutes.", "Of these, the runs added for the analysis of the band edges (methods run: r²SCAN) used 12 vCPU-minutes.", "A calculation may also rest on runs that weren't added for it."]}}